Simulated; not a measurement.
{"formula": "SrHfGe2O7", "space_group": "C2", "property": "surface energy and band edges", "of": {"face": "(1 1 1)", "terminations": ["O, with O at 1.23 Å beneath it as cut", "O, with Hf at 1.47 Å beneath it as cut"]}, "method": {"name": "r²SCAN on a slab", "program": "dft"}, "notes": ["The cut isn't flat, but goes round some atoms.", "The cut breaks 8.9 Sr–O (2.40 to 2.97 Å) and 6.7 Hf–O (2.07 to 2.14 Å) bonds per nm², for the two new faces together.", "The slab's two sides differ, so its energy and stress are their means, and any pair of numbers is in the order of the terminations.", "The slab is bare and stoichiometric. A learned potential (PET-OMat) chose its cut.", "The values leave out spin–orbit coupling.", "The remaining notes are on the crystal's structure and ground state.", "The gap in r²SCAN is typically 20 to 30% too narrow, by our tests."], "caution": "Some of these results are doubtful; see the notes after them.", "values": {"mean_surface_energy_J_per_m2": null, "ionisation_energy_eV": null, "electron_affinity_eV": null}, "structure": {"cell": {"a": 7.2, "b": 8.835, "c": 4.846, "beta": 100.15}, "sites": [["Sr", "2a", 0, 0, 0], ["Hf", "2a", 0, 0.5949, 0], ["Ge", "4c", 0.2165, 0.2713, 0.4275], ["O", "2b", 0, 0.1935, 0.5], ["O", "4c", 0.1224, 0.7771, 0.2628], ["O", "4c", 0.1758, 0.439, 0.235], ["O", "4c", 0.2169, 0.6284, 0.7846]], "relaxed_in": "r²SCAN", "starting_structure": "a calculated one from the Open Quantum Materials Database", "slab": {"atoms": 66, "thickness_A": 20.3, "surface_cell": {"a": 5.7, "b": 7.88, "gamma": 85.6}}}, "ground_state": {"method": "r²SCAN", "program": "dft", "energy_above_hull_meV_per_atom": 10, "magnetic_order": "none"}, "notes_on_the_results": {"notes": ["As cut, the slab has an electric field inside, from a polar cut or from charge that passes between its sides, and it wasn't relaxed. Another termination of this face needn't have one. Such a field tilts a slab's levels, and makes its energy depend on its thickness. So its figures are unreliable, and none is given as a value."], "on_the_method": {"known_error": "None applies, since it gives no value."}}, "run_times": {"this_property": ["The learned potential PET-OMat, first guess at the structure, which DFT may not use (11 atoms): 12 s on 4 vCPUs (AMD EPYC).", "The learned potential PET-OMat, screening and relaxations of candidate slabs, 5 runs (at most 128 atoms): from 2.1 min (1 face) to 17 min (12 faces) on 16 vCPUs (AMD EPYC), summing to 28 min.", "r²SCAN single point, 25 runs: from 14 s (33 atoms, 9 k-points, cell with vacuum) to 3.9 min (66 atoms, 70 k-points, cell with vacuum) on 16 vCPUs (AMD EPYC), summing to 31 min.", "r²SCAN single point, 7 runs: from 12 s (11 atoms, 90 k-points) to 33 s (22 atoms, 60 k-points) on 4 vCPUs (AMD EPYC), summing to 2.6 min.", "r²SCAN relaxation in a fixed cell, 7 runs (cell with vacuum): from 27 s (33 atoms, 9 k-points, 6 steps) to 66 s (55 atoms, 9 k-points, 8 steps) on 16 vCPUs (AMD EPYC), summing to 5.0 min.", "r²SCAN single point with band energies, 3 runs (55 atoms, cell with vacuum): from 65 s to 96 s (both of those: 20 k-points, bands at 29 k-points) on 16 vCPUs (AMD EPYC), summing to 3.8 min.", "r²SCAN single point with band energies, 2 runs (11 atoms, bands at 1 k-point): 10 s (36 k-points) and 12 s (54 k-points) on 4 vCPUs (AMD EPYC).", "HSE06 single point with band energies (11 atoms, 36 k-points, bands at 2 k-points): 12 s on 16 vCPUs (AMD EPYC).", "HSE06 single point, 3 runs (33 atoms, cell with vacuum): from 61 s (6 k-points) to 73 s (9 k-points) on 16 vCPUs (AMD EPYC), summing to 3.4 min.", "Together these used 19 vCPU-hours.", "These runs were for 8 cuts of its faces together."]}}